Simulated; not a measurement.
{"film": "amorphous In–Ga–Zn oxide (In:Ga:Zn = 2:3:1)", "defect": "none", "method": "Plane-wave PAW DFT in VASP 6.6.1, with the potentials In_d, Ga_d_GW, Zn, O and H, at 450 eV, in a periodic amorphous cell of about 72 metal atoms, made self-consistent at the one k-point (¼, ¼, ¼). Each run begins with a rough one in PBEsol, which in a charged cell gives a BRMIX warning, as it starts from neutral atoms. Every run is a single point at a structure that r²SCAN relaxed in our DFT code, in a cell that a learned potential had quenched. The O K edge is the absorption of X-rays by one O's 1s electron, in the dipole approximation, as the mean of three polarisations. The cell is made self-consistent, without spin, with a whole 1s electron or half of one taken from that O and from the cell, in the meta-GGA r²SCAN or LAK. With that density held, the empty levels are found at four special k-points. A line's energy is its level, plus the cost in total energy of the whole hole in the same functional, plus one constant for each method, which puts crystalline ZnO's highest peak at 537.6 eV, the median of seven published spectra, which span 1.1 eV. Lines are Gaussians, 1 eV wide at half height, and there are no vibrations or excitations of a second electron. Everything is for 528 to 548 eV. The edge is where the cross-section first reaches 0.25 Mb, the mean energy is weighted by it, and a peak is a maximum that stands out by 3% of the highest. An initial-state shift is the depth of r²SCAN's 1s level with no hole, less the mean in the perfect cell. The O were drawn at random. In, Ga and Zn count as bonded to O within 2.65, 2.35 and 2.5 Å, and to H within 2.45, 2.2 and 2.25, and H to O within 1.3.", "film's_making": "The film is modelled by 8 cubic, periodic and stoichiometric cells of 174 atoms, with no surface and no hydrogen of their own. A learned potential cooled each from a melt, at 10 K/ps from 1,900 to 700 K, at no pressure. r²SCAN relaxed the cells to zero pressure, though a cube keeps a shear stress of about 1 GPa, and aged them: it put a vacancy (neutral, and +2) or a proton at each O, or a hydride beside each metal atom, relaxed, undid that and relaxed again, and kept any form that was over 0.04 eV lower with no O–O or metal–metal bond. A wider search can still find lower ones. A sputtered or ALD film isn't made so, and its structure may differ.", "known_errors": "At three sites in r²SCAN with a whole hole, a 3×3×3 mesh in place of the four k-points changed the cross-section by 1% on average, and moved the edge and peaks by at most 0.1 eV, though a faint peak can come or go. No larger cell was tried, and no second code has repeated a spectrum.", "lab_check": "Six measured peaks of crystalline β-Ga₂O₃, In₂O₃ and Mg(OH)₂ were compared with our nearest ones. On the scale that we had fixed beforehand, from the highest peaks of ZnO and MgO, r²SCAN's with a whole hole were 1.0 eV off on average, or 30% of the peaks' spacing, which misses our bar of 15%. That matched different peaks of MgO, so after seeing the spectra we set the scale here on ZnO alone. On it the miss is 0.5 eV (15%) with a whole hole in either functional, which is no fresh test. Half a hole does as well on the oxides, but gives no separate first peak in the hydroxide. The heights weren't checked, and we found no measured spectrum of a film like these or of a defect.", "series": "O K edges: perfect cells of amorphous In–Ga–Zn oxide (In:Ga:Zn = 2:3:1)", "cell": {"name": "cell 2", "atoms": "In24 Ga36 Zn12 O102", "side_Å": 12.98, "film's_density_g/cm³": 5.81}, "atoms": [{"O": "atom 87", "neighbours_(and_how_many_O_each_metal_has)": "Ga at 1.85 Å (4 O), Zn at 1.98 Å (5 O), In at 2.07 Å (4 O)", "initial-state_shift_in_r²SCAN_eV": 0.58, "cross-section_in_Mb_at_every_0.5_eV_from_528_eV": {"r²SCAN, whole hole": "0.00 0.00 0.00 0.00 0.00 0.01 0.04 0.11 0.20 0.36 0.67 1.09 1.24 1.10 1.03 1.02 0.95 0.82 0.73 0.76 0.70 0.48 0.32 0.26 0.28 0.35 0.39 0.43 0.46 0.43 0.34 0.29 0.30 0.33 0.35 0.35 0.37 0.41 0.43 0.44 0.45"}, "peaks_in_eV_(and_Mb)": {"r²SCAN, whole hole": "533.9 (1.24), 537.6 (0.77), 542.0 (0.46)", "r²SCAN, half a hole": "535.6 (1.34), 537.4 (1.15), 541.8 (0.55)", "LAK, whole hole": "533.8 (1.28), 537.6 (0.74), 542.1 (0.44)"}, "edge_eV": {"r²SCAN, whole hole": 532.2, "r²SCAN, half a hole": 532.07, "LAK, whole hole": 532.19}, "mean_energy_eV": {"r²SCAN, whole hole": 538.38, "r²SCAN, half a hole": 538.64, "LAK, whole hole": 538.31}}, {"O": "atom 147", "neighbours_(and_how_many_O_each_metal_has)": "In at 2.10 Å (5 O), In at 2.13 Å (5 O), In at 2.22 Å (6 O), In at 2.31 Å (6 O)", "initial-state_shift_in_r²SCAN_eV": 0.04, "cross-section_in_Mb_at_every_0.5_eV_from_528_eV": {"r²SCAN, whole hole": "0.00 0.00 0.00 0.00 0.00 0.01 0.04 0.10 0.30 0.73 1.07 1.01 0.79 0.63 0.56 0.63 0.78 0.85 0.88 0.93 0.91 0.87 0.84 0.72 0.54 0.40 0.32 0.31 0.31 0.28 0.27 0.27 0.30 0.36 0.38 0.34 0.29 0.28 0.28 0.30 0.29"}, "peaks_in_eV_(and_Mb)": {"r²SCAN, whole hole": "533.1 (1.09), 537.6 (0.93), 544.9 (0.38)", "r²SCAN, half a hole": "533.2 (1.05), 537.3 (1.11), 538.9 (1.17), 544.5 (0.43)", "LAK, whole hole": "533.1 (1.03), 537.6 (0.88), 544.9 (0.38)"}, "edge_eV": {"r²SCAN, whole hole": 531.92, "r²SCAN, half a hole": 531.78, "LAK, whole hole": 531.9}, "mean_energy_eV": {"r²SCAN, whole hole": 538.18, "r²SCAN, half a hole": 538.4, "LAK, whole hole": 538.18}}, {"O": "atom 135", "neighbours_(and_how_many_O_each_metal_has)": "Ga at 1.93 Å (4 O), In at 2.16 Å (6 O), In at 2.18 Å (5 O), In at 2.41 Å (6 O)", "initial-state_shift_in_r²SCAN_eV": 0.28, "cross-section_in_Mb_at_every_0.5_eV_from_528_eV": {"r²SCAN, whole hole": "0.00 0.00 0.00 0.00 0.00 0.01 0.03 0.11 0.34 0.67 1.01 1.22 1.17 0.88 0.53 0.41 0.47 0.56 0.61 0.64 0.73 0.75 0.69 0.67 0.66 0.64 0.58 0.50 0.48 0.46 0.39 0.37 0.39 0.37 0.35 0.36 0.37 0.36 0.39 0.41 0.41"}, "peaks_in_eV_(and_Mb)": {"r²SCAN, whole hole": "533.6 (1.23), 538.3 (0.76)", "r²SCAN, half a hole": "533.6 (1.18), 538.2 (0.88)", "LAK, whole hole": "533.6 (1.23), 538.2 (0.70)"}, "edge_eV": {"r²SCAN, whole hole": 531.84, "r²SCAN, half a hole": 531.68, "LAK, whole hole": 531.8}, "mean_energy_eV": {"r²SCAN, whole hole": 538.62, "r²SCAN, half a hole": 538.8, "LAK, whole hole": 538.61}}, {"O": "atom 111", "neighbours_(and_how_many_O_each_metal_has)": "Ga at 1.83 Å (4 O), Ga at 1.86 Å (5 O), Zn at 2.24 Å (4 O)", "initial-state_shift_in_r²SCAN_eV": -0.56, "cross-section_in_Mb_at_every_0.5_eV_from_528_eV": {"r²SCAN, whole hole": "0.00 0.00 0.00 0.00 0.00 0.02 0.05 0.09 0.16 0.30 0.59 0.92 1.11 0.99 0.79 0.76 0.84 0.94 1.02 1.01 0.88 0.74 0.65 0.56 0.52 0.50 0.48 0.42 0.36 0.34 0.33 0.30 0.28 0.30 0.31 0.32 0.35 0.39 0.40 0.40 0.39"}, "peaks_in_eV_(and_Mb)": {"r²SCAN, whole hole": "534.0 (1.11), 537.2 (1.03)", "r²SCAN, half a hole": "534.3 (1.05), 537.2 (1.24)", "LAK, whole hole": "533.9 (1.07), 537.3 (0.98)"}, "edge_eV": {"r²SCAN, whole hole": 532.35, "r²SCAN, half a hole": 532.49, "LAK, whole hole": 532.31}, "mean_energy_eV": {"r²SCAN, whole hole": 538.51, "r²SCAN, half a hole": 538.9, "LAK, whole hole": 538.49}}, {"O": "atom 136", "neighbours_(and_how_many_O_each_metal_has)": "Ga at 1.84 Å (4 O), Ga at 1.86 Å (5 O), Zn at 1.92 Å (5 O)", "initial-state_shift_in_r²SCAN_eV": -0.36, "cross-section_in_Mb_at_every_0.5_eV_from_528_eV": {"r²SCAN, whole hole": "0.00 0.00 0.00 0.00 0.00 0.00 0.01 0.04 0.09 0.18 0.31 0.56 0.83 0.98 0.94 0.84 0.79 0.78 0.79 0.90 1.00 0.97 0.86 0.85 0.92 0.84 0.64 0.47 0.38 0.33 0.30 0.27 0.26 0.27 0.28 0.31 0.31 0.33 0.35 0.36 0.38"}, "peaks_in_eV_(and_Mb)": {"r²SCAN, whole hole": "534.6 (0.98), 538.1 (1.01), 540.0 (0.92)", "r²SCAN, half a hole": "535.2 (0.91), 540.0 (1.31)", "LAK, whole hole": "534.6 (0.95), 538.1 (0.96), 540.0 (0.88)"}, "edge_eV": {"r²SCAN, whole hole": 532.81, "r²SCAN, half a hole": 532.89, "LAK, whole hole": 532.76}, "mean_energy_eV": {"r²SCAN, whole hole": 538.86, "r²SCAN, half a hole": 539.34, "LAK, whole hole": 538.82}}, {"O": "atom 104", "neighbours_(and_how_many_O_each_metal_has)": "Ga at 1.90 Å (5 O), Ga at 1.99 Å (5 O), In at 2.22 Å (6 O), In at 2.37 Å (6 O)", "initial-state_shift_in_r²SCAN_eV": 0.64, "cross-section_in_Mb_at_every_0.5_eV_from_528_eV": {"r²SCAN, whole hole": "0.00 0.00 0.00 0.00 0.00 0.00 0.00 0.02 0.06 0.19 0.51 1.16 1.73 1.60 1.13 0.68 0.49 0.49 0.45 0.49 0.62 0.68 0.61 0.51 0.49 0.52 0.53 0.50 0.49 0.55 0.66 0.66 0.54 0.45 0.37 0.31 0.30 0.29 0.30 0.32 0.33"}, "peaks_in_eV_(and_Mb)": {"r²SCAN, whole hole": "534.1 (1.77), 538.4 (0.68), 543.2 (0.68)", "r²SCAN, half a hole": "534.6 (1.75), 538.4 (0.83), 543.1 (0.87)", "LAK, whole hole": "534.1 (1.71), 538.4 (0.66), 543.4 (0.66)"}, "edge_eV": {"r²SCAN, whole hole": 532.63, "r²SCAN, half a hole": 532.61, "LAK, whole hole": 532.57}, "mean_energy_eV": {"r²SCAN, whole hole": 538.69, "r²SCAN, half a hole": 538.96, "LAK, whole hole": 538.67}}, {"O": "atom 109", "neighbours_(and_how_many_O_each_metal_has)": "Ga at 1.83 Å (4 O), Zn at 1.93 Å (4 O), Zn at 2.02 Å (4 O), Zn at 2.19 Å (5 O)", "initial-state_shift_in_r²SCAN_eV": 0.57, "cross-section_in_Mb_at_every_0.5_eV_from_528_eV": {"r²SCAN, whole hole": "0.00 0.00 0.00 0.00 0.00 0.00 0.01 0.04 0.09 0.18 0.34 0.49 0.65 0.95 1.33 1.48 1.30 1.07 1.04 1.05 0.93 0.78 0.67 0.53 0.40 0.31 0.28 0.29 0.32 0.33 0.36 0.38 0.33 0.28 0.26 0.23 0.25 0.29 0.32 0.35 0.39"}, "peaks_in_eV_(and_Mb)": {"r²SCAN, whole hole": "535.4 (1.48), 543.3 (0.38)", "r²SCAN, half a hole": "535.9 (1.35), 537.4 (1.41), 543.0 (0.48)", "LAK, whole hole": "535.3 (1.39), 543.3 (0.36)"}, "edge_eV": {"r²SCAN, whole hole": 532.72, "r²SCAN, half a hole": 532.95, "LAK, whole hole": 532.62}, "mean_energy_eV": {"r²SCAN, whole hole": 538.37, "r²SCAN, half a hole": 538.76, "LAK, whole hole": 538.31}}, {"O": "atom 86", "neighbours_(and_how_many_O_each_metal_has)": "Ga at 1.96 Å (5 O), In at 2.05 Å (5 O), In at 2.09 Å (6 O)", "initial-state_shift_in_r²SCAN_eV": -0.67, "cross-section_in_Mb_at_every_0.5_eV_from_528_eV": {"r²SCAN, whole hole": "0.00 0.00 0.00 0.00 0.01 0.05 0.13 0.30 0.60 0.81 0.73 0.59 0.57 0.56 0.53 0.54 0.60 0.72 0.87 0.88 0.77 0.69 0.67 0.76 0.80 0.71 0.59 0.49 0.40 0.37 0.35 0.31 0.30 0.33 0.36 0.38 0.40 0.38 0.35 0.34 0.36"}, "peaks_in_eV_(and_Mb)": {"r²SCAN, whole hole": "532.6 (0.82), 537.2 (0.90), 539.8 (0.80), 546.1 (0.40)", "r²SCAN, half a hole": "532.6 (0.81), 537.5 (1.01), 540.0 (0.97), 545.8 (0.47)", "LAK, whole hole": "532.6 (0.79), 537.1 (0.86), 539.8 (0.75), 546.0 (0.40)"}, "edge_eV": {"r²SCAN, whole hole": 531.38, "r²SCAN, half a hole": 531.3, "LAK, whole hole": 531.37}, "mean_energy_eV": {"r²SCAN, whole hole": 538.61, "r²SCAN, half a hole": 538.84, "LAK, whole hole": 538.59}}], "mean_spectrum_of_those_atoms": {"cross-section_in_Mb_at_every_0.5_eV_from_528_eV": {"r²SCAN, whole hole": "0.00 0.00 0.00 0.00 0.00 0.01 0.04 0.10 0.23 0.43 0.65 0.88 1.01 0.96 0.85 0.79 0.78 0.78 0.80 0.83 0.82 0.74 0.66 0.61 0.58 0.53 0.48 0.43 0.40 0.39 0.38 0.36 0.34 0.34 0.33 0.32 0.33 0.34 0.35 0.36 0.37", "r²SCAN, half a hole": "0.00 0.00 0.00 0.00 0.01 0.03 0.06 0.13 0.26 0.42 0.59 0.75 0.89 0.95 0.93 0.89 0.87 0.88 0.95 1.01 0.99 0.94 0.87 0.81 0.76 0.71 0.63 0.56 0.52 0.50 0.48 0.45 0.43 0.40 0.38 0.38 0.39 0.39 0.40 0.41 0.42", "LAK, whole hole": "0.00 0.00 0.00 0.00 0.00 0.01 0.04 0.11 0.24 0.44 0.67 0.90 1.00 0.93 0.83 0.78 0.76 0.75 0.77 0.80 0.78 0.70 0.63 0.58 0.55 0.51 0.46 0.41 0.39 0.38 0.37 0.35 0.33 0.33 0.33 0.32 0.32 0.33 0.35 0.36 0.37"}, "peaks_in_eV_(and_Mb)": {"r²SCAN, whole hole": "534.1 (1.01), 537.6 (0.83)", "r²SCAN, half a hole": "534.5 (0.95), 537.6 (1.01)", "LAK, whole hole": "534.0 (1.00), 537.6 (0.80)"}, "edge_eV": {"r²SCAN, whole hole": 532.06, "r²SCAN, half a hole": 531.98, "LAK, whole hole": 532.04}, "mean_energy_eV": {"r²SCAN, whole hole": 538.53, "r²SCAN, half a hole": 538.83, "LAK, whole hole": 538.5}}, "run_times": ["r²SCAN ground state, with core levels and field gradients, in VASP (174 atoms): 697 s on 16 vCPUs (AMD EPYC).", "r²SCAN single point with a core hole, and its absorption at that density, in VASP, 8 runs (174 atoms): 1,626 to 3,377 s each on 16 vCPUs (AMD EPYC, Intel Xeon).", "r²SCAN single point with half a core hole, and its absorption at that density, in VASP, 8 runs (174 atoms): 1,585 to 2,910 s each on 16 vCPUs (AMD EPYC, Intel Xeon).", "LAK single point with a core hole, and its absorption at that density, in VASP, 8 runs (174 atoms): 1,592 to 3,616 s each on 16 vCPUs (AMD EPYC, Intel Xeon).", "LAK ground state, with core levels and field gradients, in VASP (174 atoms): 854 s on 16 vCPUs (Intel Xeon)."]}